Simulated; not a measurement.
{"material": "amorphous Hf₃₁Al₃₀Si₂₁Y₁₈ oxide", "nominal_atomic_percent": {"Al": 10.87, "Hf": 11.23, "O": 63.77, "Si": 7.61, "Y": 6.52}, "how_its_cells_were_made": "The learned potential PET-MAD-S 1.6 cooled 6 melts of about 100 atoms (starting temperature 4200 to 4400 K) at 93 to 98 K/ps, with its pressure corrected to DFT's, to 45% of their starting temperature, and then to 300 K in a few ps. VASP, in r²SCAN+rVV10 without spin, then relaxed each glass's atoms and volume at 0 K. Springs kept the hot anions from pairing. So fast a quench leaves more disorder than a real glass has, and the composition may really crystallise or unmix.", "cell": "Number 1 of 6. One cell's values scatter about the glass's.", "atoms_in_the_cell": {"Al": 11, "Hf": 11, "O": 65, "Si": 8, "Y": 7}, "structure": {"method": "A learned potential's quench, last relaxed in r²SCAN+rVV10 by our DFT code.", "cubic_cell_side_angstrom": 10.9, "positions_angstrom": {"Al": [[6.07, 7.68, 3.25], [2.21, 3.98, 2.73], [10.08, 3.02, 5.43], [10.75, 5.48, 8.83], [6.5, 5.12, 10.78], [6.88, 2.39, 10.43], [2.32, 6.5, 3.71], [1.66, 7.88, 9.46], [8.95, 8.57, 2.38], [6.65, 10.62, 1.78], [9.37, 8.98, 5.19]], "Hf": [[8.03, 5.72, 4.39], [7.79, 4.23, 7.74], [9.71, 3.2, 10.31], [1.25, 1.96, 8.1], [9.2, 0.22, 10.78], [6.67, 7.53, 6.66], [2.27, 4.1, 10.38], [0.91, 6.63, 1.24], [2.3, 9.52, 3.93], [2.74, 1.5, 5.29], [4.3, 0.1, 10.19]], "O": [[2.72, 2.4, 9.55], [4.89, 2.04, 5.01], [9.86, 2.03, 1.04], [1.87, 3.2, 1.2], [1.55, 7.82, 2.76], [6.68, 0.99, 2.98], [7.05, 3.83, 4.32], [0.6, 3.86, 9.22], [10.11, 9.99, 6.5], [8.97, 2.95, 6.83], [2.19, 10.44, 2.08], [0.55, 2.41, 6.29], [2.91, 2.62, 6.95], [7.76, 6.32, 0.36], [0.12, 6.11, 7.29], [9.15, 4.88, 9.1], [5.24, 4.56, 1.01], [10.26, 4.99, 0.58], [8.18, 2.2, 9.23], [3.74, 10.65, 4.73], [1.57, 6.14, 5.28], [7.74, 3.68, 0.45], [7.67, 8.99, 5.64], [6.21, 6.69, 4.72], [6.14, 9.4, 3.09], [5.28, 1.83, 10.13], [1.57, 0.19, 7.25], [4.95, 8.96, 6.6], [7.47, 1.05, 0.62], [2.11, 2.64, 3.78], [5.49, 6.56, 10.07], [10.88, 10.44, 0.85], [1.55, 8.88, 5.84], [7.45, 1.48, 5.43], [6.18, 3.37, 6.79], [5.07, 7.03, 1.98], [10.53, 1.41, 9.36], [9.87, 2.3, 3.84], [4.98, 6.37, 7.39], [10.05, 4.79, 5.11], [9.7, 9.53, 3.58], [2.35, 10.69, 10.39], [6.38, 4.1, 9.29], [3.48, 7.74, 4.35], [3.68, 4.85, 9.08], [9.85, 7.23, 5.13], [1.12, 5.36, 2.8], [9.87, 7.26, 1.52], [0.8, 8.83, 8.34], [3.2, 7.43, 8.8], [7.81, 5.76, 6.47], [7.85, 7.35, 3.03], [4.13, 0.42, 8.08], [1.24, 0.26, 4.45], [3.56, 5.15, 3.09], [1.57, 8.41, 0.24], [8.66, 4.95, 2.6], [7.47, 7.67, 8.37], [8.42, 10.21, 9.29], [8.15, 9.57, 1.14], [0.92, 6.34, 9.94], [5.26, 9.45, 9.16], [6.49, 0.03, 7.22], [5.4, 10.14, 0.63], [2.91, 5.81, 0.73]], "Si": [[9.01, 5.81, 1.27], [5.19, 10.15, 7.7], [10.88, 6.08, 5.7], [6.36, 2.69, 5.31], [0.75, 9.73, 7.0], [4.41, 6.3, 8.92], [4.29, 5.68, 1.67], [1.53, 10.0, 0.68]], "Y": [[8.08, 2.61, 2.54], [4.58, 2.85, 8.25], [6.03, 10.75, 4.79], [0.52, 1.32, 2.67], [6.96, 8.47, 10.23], [8.52, 0.69, 7.44], [3.19, 7.45, 6.42]]}}, "density": {"method": "The volume that VASP's r²SCAN+rVV10 gave after the learned potential's quench.", "known_error": "It was 4% from the measured density (root mean square) in 45 oxide glasses and dense films.", "g_per_cm3": 5.32}, "thermal_conductivity": {"method": "Calculated by the harmonic theory of Allen and Feldman, in r²SCAN+rVV10 without spin, by our plane-wave PAW DFT code. That relaxed the cell's atoms again at its volume, to 0.003 eV/Å, and found its force constants by perturbation theory, at 500 eV and Γ. They were interpolated to 4×4×4 wavevectors, with the long-ranged forces of the Born charges. A mode's diffusivity sums its couplings to the others by the heat flux, and we gave that sum's delta function a Gaussian's standard deviation of 1.3 meV, which is four spacings of the lower half of the modes. The modes have Bose–Einstein statistics, and the structure is frozen at every temperature. Anharmonicity, the long free paths of sound waves, any electrons' heat and a film's interfaces are left out.", "known_error": "It usually reads low, and it failed its check on films. For about 55 bulk oxide glasses at room temperature, it gave a median 0.8 of the measured value, and 0.65 to 1.1 for eight in ten. About a quarter of those were measured as diffusivities, which we multiplied by our own heat capacities. For 19 oxide and nitride films the median was 0.8 too, but that range was 0.5 to 1.6, and it predicted the changes between one laboratory's films no better than assuming none. In–Zn and In–Ga–Zn oxides read 0.45 to 0.75, and no oxide of Hf or Zr could be checked. Other temperatures are nearly unchecked, and the cold values can be much lower still, as Si₃N₄'s was at 100 K.", "at_300_k_w_per_m_k": 0.74, "along_x_y_and_z_at_300_k_w_per_m_k": [0.702, 0.711, 0.806], "by_temperature_w_per_m_k": {"100 K": 0.357, "150 K": 0.499, "200 K": 0.604, "250 K": 0.682, "300 K": 0.74, "400 K": 0.814, "500 K": 0.858, "600 K": 0.885}}, "dielectric_response": {"method": "Perturbation theory in r²SCAN+rVV10 by our DFT code, on a shifted 2×2×2 mesh, with the ions' part from the harmonic modes at Γ. One soft mode can dominate that part in a cell.", "known_error": "These weren't themselves checked against measurements. In 356 oxide cells both constants were a median 2% above those of a method in VASP, whose static constant erred by about 25% against measured oxides. That one was 1.6 to 1.8 times too high for five of nine films with much La or Zr, and only 0.4 to 0.6 of the four highest measured constants, those of Nb₂O₅, SrTa₂O₆, LaLuO₃ and a bismuth borate.", "electronic_dielectric_constant": 3.27, "static_dielectric_constant": 12.0, "mean_born_charges_e": {"Al": 2.82, "Hf": 4.53, "O": -2.05, "Si": 3.31, "Y": 3.75}}, "run_times": ["r²SCAN+rVV10 relaxation, perturbation theory with a field and Allen–Feldman sums in our DFT code (102 atoms): 709 s on 16 vCPUs (AMD EPYC)."]}